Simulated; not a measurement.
{"formula": "ScHfSi4", "space_group": "Amm2", "property": "electric field gradients and quadrupole couplings", "method": {"name": "r²SCAN", "program": "dft", "known_error": "In our tests on 74 crystals, 83 quadrupole couplings of various elements lay typically 10% from the measured ones, and within 25% four times in five, though small ones can be far off."}, "notes": ["The gradients are for atoms at rest. Vzz is the tensor's principal value of largest size. A coupling is the size of eQVzz/h, for the isotope's tabulated quadrupole moment Q (Stone, IAEA, INDC(NDS)-0833, 2021). A site's number counts its element's sites in the structure's order.", "Spin–orbit coupling is left out, which can move the gradients at and beside Hf. In our tests it moved some heavy elements' by next to nothing, and Bi's in Bi₂Se₃ by over half."], "caution": "Some of these results are doubtful; see the notes after them.", "structure": {"cell": {"a": 3.647, "b": 3.69, "c": 14.686}, "sites": [["Sc", "2a", 0, 0, 0], ["Hf", "2b", 0.5, 0, 0.2089], ["Si", "2a", 0, 0, 0.3534], ["Si", "2a", 0, 0, 0.6556], ["Si", "2b", 0.5, 0, 0.5527], ["Si", "2b", 0.5, 0, 0.8528]], "relaxed_in": "r²SCAN", "starting_structure": "a calculated one from the Open Quantum Materials Database"}, "values": {"sites": {"Sc": {"Vzz_1e21_V_per_m2": -0.5, "asymmetry": 0.42, "Vzz_axis": "along a", "isotope": "45Sc", "quadrupole_coupling_size_MHz": 2.64, "highest_NQR_line_MHz": 0.556}, "Hf": {"Vzz_1e21_V_per_m2": 2.78, "asymmetry": 0.12, "isotope": "177Hf", "quadrupole_coupling_size_MHz": 227, "highest_NQR_line_MHz": 48.6}, "Si1": {"Vzz_1e21_V_per_m2": -4.16, "asymmetry": 0.17}, "Si2": {"Vzz_1e21_V_per_m2": 3.22, "asymmetry": 0.74}, "Si3": {"Vzz_1e21_V_per_m2": 3.31, "asymmetry": 0.65}, "Si4": {"Vzz_1e21_V_per_m2": -3.8, "asymmetry": 0.07}}}, "ground_state": {"method": "r²SCAN", "program": "dft", "energy_above_hull_meV_per_atom": 22, "magnetic_order": "none"}, "notes_on_the_results": {"notes": ["At Hf, Si1, Si2, Si3 and Si4, a coarser mesh of k-points may change the gradient by up to a quarter, or by 0.04 × 10²¹ V/m² where it is small."]}, "run_times": {"this_property": ["r²SCAN single point with electric field gradients (6 atoms, 3,840 k-points): 11 s on 16 vCPUs (AMD EPYC).", "r²SCAN single point with electric field gradients (6 atoms, 1,728 k-points): 17 s on 4 vCPUs (AMD EPYC).", "Together these used 4.1 vCPU-minutes."]}}